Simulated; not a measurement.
{"series": "Wet etching by H₂O₂, as an oxidant, with 3 further water molecules: InCl₂(H₂O) bound to an element of group V", "what_changes": "the group that leaves", "about": "These values are gathered from the members' own records, and the series may have further members that aren't given here. A pair of members is compared in the methods that have both. The methods disagree on it if two put it in opposite orders, each by more than any stated margin, and it's otherwise too close to tell if one is within that margin. Signs are counted likewise. A percentage is null where the mean size is within the margin. Agreement between methods doesn't show that they're right.", "quantities": [{"quantity": "the free-energy barrier at 25 °C, in kJ/mol, as the largest rise from the separate reactants, their complex or an intermediate", "methods_and_checks": ["Each cluster is a free molecule, whose name gives the bond that breaks after a dash, or as atoms 1 and 2 of its SMILES, and one step's rate isn't a film's etch rate. The functionals' values are def2-TZVPD single points by PySCF 2.15.1, in SMD water unless another continuum is named, on B3LYP-D4's structures, which a learned potential proposed, and with B3LYP-D4's vibrations. Any CCSD(T) is Psi4 1.11's DLPNO, with MP2's correction to the basis limit and ωB97M-V's solvation. The separate reactants are the cluster alone, and the etchant with its waters, each at 1 mol/L but for water, which is pure. Every method's barrier is along the path whose top is the lowest found by ωB97M-V, though it may start from a minimum beside that path, and every method's highest free energy is on that same path, which needn't be the lowest by the other methods. These calculations missed their check against measurements. ωB97M-V's barriers are 13 kJ/mol (17%) off on average for molecules in water, and order 49 of 53 clearly different pairs rightly, but its differences are about as far off as the measured ones are large. Against films' etch rates it's 27 kJ/mol (30%) off for Si, Ge and their compounds, and 44 (54%) too low for metals' oxides. It orders only 24 of 35 clear pairs of films rightly, and wrongly makes nitride faster than silica in dilute HF, and Ge slower than Si in H₂O₂.", "A metal starts with at most four neighbours here, fewer than it has in many solids, and so may react far more easily than its film. Its levels include its uptake of water, which is taken to be fast, so they aren't like for like with a nonmetal's. It can take up only the case's own few waters, which it shares with any second metal, so it may still have too few.", "In our oxidations by peroxides, ωB97M-V is on average 14 kJ/mol (about 12% of the barrier) above CCSD(T) at 100 highest saddles whose O–O is over 1.7 Å, by up to 49, but on average level with it at 292 shorter ones. So a barrier with a long O–O is probably too high, and its choice between two mechanisms with unlike O–O lengths is unreliable.", "The products' complex is the lowest oxidised form that was found, which may lie further steps beyond the last saddle."], "members": [{"member": "InCl₂(H₂O)–NH₂", "note": "Oxidation in several steps. The cluster's form has NH₃(In) and OH(In) in place of the named form's NH₂(In) and OH₂(In), since none was found that is clearly lower by ωB97M-V.", "ωB97M-V": 141.3, "PBE0-D3(BJ)": 133.8, "r²SCAN-D4": 101.0, "LC-ωPBE-D3(BJ)": 165.1, "ωB97M-V in C-PCM": 144.9}, {"member": "InCl₂(H₂O)–PH₂", "note": "Oxidation in several steps.", "ωB97M-V": 110.9, "PBE0-D3(BJ)": 104.7, "r²SCAN-D4": 68.8, "LC-ωPBE-D3(BJ)": 126.0, "ωB97M-V in C-PCM": 93.4}, {"member": "InCl₂(H₂O)–AsH₂", "note": "Oxidation in several steps. Its record lists a doubt.", "ωB97M-V": 116.6, "PBE0-D3(BJ)": 87.3, "LC-ωPBE-D3(BJ)": 130.6, "ωB97M-V in C-PCM": 114.6}, {"member": "InCl₂(H₂O)–SbH₂", "note": "Oxidation in several steps. Its record lists a doubt.", "ωB97M-V": 120.0, "LC-ωPBE-D3(BJ)": 141.0, "ωB97M-V in C-PCM": 112.3}]}, {"quantity": "the path's highest free energy above the separate reactants at 25 °C, in kJ/mol", "methods_and_checks": ["Each cluster is a free molecule, whose name gives the bond that breaks after a dash, or as atoms 1 and 2 of its SMILES, and one step's rate isn't a film's etch rate. The functionals' values are def2-TZVPD single points by PySCF 2.15.1, in SMD water unless another continuum is named, on B3LYP-D4's structures, which a learned potential proposed, and with B3LYP-D4's vibrations. Any CCSD(T) is Psi4 1.11's DLPNO, with MP2's correction to the basis limit and ωB97M-V's solvation. The separate reactants are the cluster alone, and the etchant with its waters, each at 1 mol/L but for water, which is pure. Every method's barrier is along the path whose top is the lowest found by ωB97M-V, though it may start from a minimum beside that path, and every method's highest free energy is on that same path, which needn't be the lowest by the other methods. These calculations missed their check against measurements. ωB97M-V's barriers are 13 kJ/mol (17%) off on average for molecules in water, and order 49 of 53 clearly different pairs rightly, but its differences are about as far off as the measured ones are large. Against films' etch rates it's 27 kJ/mol (30%) off for Si, Ge and their compounds, and 44 (54%) too low for metals' oxides. It orders only 24 of 35 clear pairs of films rightly, and wrongly makes nitride faster than silica in dilute HF, and Ge slower than Si in H₂O₂.", "A metal starts with at most four neighbours here, fewer than it has in many solids, and so may react far more easily than its film. Its levels include its uptake of water, which is taken to be fast, so they aren't like for like with a nonmetal's. It can take up only the case's own few waters, which it shares with any second metal, so it may still have too few.", "In our oxidations by peroxides, ωB97M-V is on average 14 kJ/mol (about 12% of the barrier) above CCSD(T) at 100 highest saddles whose O–O is over 1.7 Å, by up to 49, but on average level with it at 292 shorter ones. So a barrier with a long O–O is probably too high, and its choice between two mechanisms with unlike O–O lengths is unreliable.", "The products' complex is the lowest oxidised form that was found, which may lie further steps beyond the last saddle."], "members": [{"member": "InCl₂(H₂O)–NH₂", "ωB97M-V": 132.7, "PBE0-D3(BJ)": 132.8, "r²SCAN-D4": 80.0, "LC-ωPBE-D3(BJ)": 163.8, "ωB97M-V in C-PCM": 123.3}, {"member": "InCl₂(H₂O)–PH₂", "ωB97M-V": 110.9, "PBE0-D3(BJ)": 104.7, "r²SCAN-D4": 68.8, "LC-ωPBE-D3(BJ)": 126.0, "ωB97M-V in C-PCM": 93.4}, {"member": "InCl₂(H₂O)–AsH₂", "ωB97M-V": 116.6, "PBE0-D3(BJ)": 87.3, "LC-ωPBE-D3(BJ)": 130.6, "ωB97M-V in C-PCM": 114.6}, {"member": "InCl₂(H₂O)–SbH₂", "ωB97M-V": 120.0, "LC-ωPBE-D3(BJ)": 141.0, "ωB97M-V in C-PCM": 112.3}]}, {"quantity": "the free energy of the whole reaction with the neutral reagent, between separate molecules with no explicit water at 25 °C, in kJ/mol", "methods_and_checks": ["Each cluster is a free molecule, whose name gives the bond that breaks after a dash, or as atoms 1 and 2 of its SMILES, and one step's rate isn't a film's etch rate. The functionals' values are def2-TZVPD single points by PySCF 2.15.1, in SMD water unless another continuum is named, on B3LYP-D4's structures, which a learned potential proposed, and with B3LYP-D4's vibrations. Any CCSD(T) is Psi4 1.11's DLPNO, with MP2's correction to the basis limit and ωB97M-V's solvation. The separate reactants are the cluster alone, and the etchant with its waters, each at 1 mol/L but for water, which is pure.", "Against eight measured equilibria, ωB97M-V's net reactions are 28 kJ/mol (109%) too favourable for the four in which HF replaces a borate's OH, and 6 (47%) off on average for the rest."], "members": [{"member": "InCl₂(H₂O)–NH₂", "note": "The form of [NH2][In](<-[OH2])([Cl])[Cl] that is used has NH₃(In) and OH(In) in place of the named form's NH₂(In) and OH₂(In), since none was found that is clearly lower by ωB97M-V. The form of N[O][In](<-[OH2])([Cl])[Cl] that is used has NH₃(O) and OH(In) in place of the named form's NH₂(O) and OH₂(In), since none was found that is clearly lower by ωB97M-V.", "ωB97M-V": -68.0, "PBE0-D3(BJ)": -70.2, "r²SCAN-D4": -69.1, "LC-ωPBE-D3(BJ)": -70.3, "CCSD(T)": -70.6}, {"member": "InCl₂(H₂O)–PH₂", "ωB97M-V": -284.4, "PBE0-D3(BJ)": -269.6, "r²SCAN-D4": -276.4, "LC-ωPBE-D3(BJ)": -288.5, "CCSD(T)": -294.8, "ωB97M-V in C-PCM": -276.4}, {"member": "InCl₂(H₂O)–AsH₂", "note": "The form of [OH2]->[In]([Cl])([Cl])[O][AsH2] that is used has OH(As)(In) and OH(In) in place of the named form's O(As)(In) and OH₂(In), since none was found that is clearly lower by ωB97M-V.", "ωB97M-V": -260.7, "PBE0-D3(BJ)": -241.0, "r²SCAN-D4": -247.5, "LC-ωPBE-D3(BJ)": -266.3, "CCSD(T)": -270.3, "ωB97M-V in C-PCM": -243.9}, {"member": "InCl₂(H₂O)–SbH₂", "note": "The form of [OH2]->[In]([Cl])([Cl])[O][SbH2] that is used has OH(In) and OH(In)(Sb) in place of the named form's O(In)(Sb) and OH₂(In), since none was found that is clearly lower by ωB97M-V.", "ωB97M-V": -281.0, "PBE0-D3(BJ)": -260.1, "r²SCAN-D4": -270.6, "LC-ωPBE-D3(BJ)": -289.7, "CCSD(T)": -294.3, "ωB97M-V in C-PCM": -264.0}]}]}